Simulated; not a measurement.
{"formula": "K2RuONCl5", "space_group": "Pnma", "property": "Bader charges", "method": {"name": "r²SCAN, with Bader's analysis of the density", "program": "our DFT code", "known_error": "In our tests on over 100 crystals, our DFT code's and VASP's mean charges of an element differed by 0.01 e in the median, and by about 0.3 e at most, in perchlorates, where our DFT code's match a calculation with all the electrons."}, "notes": ["A Bader charge is not an oxidation state: in a salt it's usually smaller, and in an alloy it also counts how the atoms share the space.", "Our own script averages the atoms' charges, and gives any maximum of the density on a bond between two like atoms of a non-metal or metalloid to those atoms.", "The remaining notes are on the crystal's structure and ground state.", "The gap of a halide in r²SCAN is typically 25 to 35% too narrow, by our tests."], "structure": {"cell": {"a": 13.225, "b": 10.395, "c": 6.977}, "sites": [["K", "8d", 0.1458, 0.0013, 0.1446], ["Ru", "4c", 0.1071, 0.25, 0.674], ["O", "4c", 0.451, 0.25, 0.1091], ["N", "4c", 0.0089, 0.25, 0.5119], ["Cl", "4c", 0.0041, 0.25, 0.9554], ["Cl", "4c", 0.2227, 0.25, 0.4091], ["Cl", "4c", 0.2513, 0.25, 0.8777], ["Cl", "8d", 0.112, 0.0206, 0.6847]], "relaxed_in": "r²SCAN", "starting_structure": "a measured one from the Crystallography Open Database"}, "values": {"mean_charges_e": {"K": 0.88, "Ru": 1.38, "O": -0.35, "N": 0.22, "Cl": -0.6}, "mean_basin_volumes_Å3": {"K": 22.5, "Ru": 12.5, "O": 14.8, "N": 11.1, "Cl": 31.3}}, "ground_state": {"method": "r²SCAN", "program": "our DFT code", "energy_above_hull_meV_per_atom": 0, "magnetic_order": "none"}, "run_times": {"this_property": ["Our DFT code, r²SCAN single point with Bader charges (40 atoms, 54 k-points): 41 s on 16 vCPUs (AMD EPYC)."]}}